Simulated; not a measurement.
{"formula": "Sr6Cu(CN2)2N3", "space_group": "P2_1/c", "property": "elastic stiffness", "method": {"name": "r²SCAN, from the stresses under strains of about 1% with the atoms relaxed, at 0 K", "program": "dft", "known_error": "In our tests of r²SCAN on semiconductors and insulators without moments, the bulk modulus was typically 6% from the measured one (167 crystals), and the shear modulus 4%, mostly too high (57)."}, "notes": ["The constants are the independent ones, in Voigt's notation, with x along a and y in the plane of a and b.", "The first three moduli are a polycrystal's, as Hill's means of Reuss's and Voigt's bounds, and they give the sound speeds and the Debye temperature. The hydrostatic bulk modulus is a single crystal's, in the limit of zero pressure. The minimum conductivity is Cahill's estimate of what vibrations alone would carry in the same solid fully disordered, at high temperature, and isn't the crystal's.", "An elastically stable crystal can still have unstable vibrations.", "The remaining notes are on the crystal's structure and ground state.", "The gap in r²SCAN is typically 20 to 30% too narrow, by our tests."], "structure": {"cell": {"a": 3.847, "b": 9.885, "c": 14.662, "beta": 92.04}, "sites": [["Sr", "4e", 0.0075, 0.0723, 0.6092], ["Sr", "4e", 0.467, 0.2458, 0.4446], ["Sr", "4e", 0.4683, 0.1022, 0.1666], ["Cu", "2a", 0, 0, 0], ["C", "4e", 0.1703, 0.7282, 0.7165], ["N", "2d", 0.5, 0, 0.5], ["N", "4e", 0.0142, 0.6683, 0.1924], ["N", "4e", 0.021, 0.6706, 0.4445], ["N", "4e", 0.3554, 0.6327, 0.7416]], "relaxed_in": "r²SCAN", "starting_structure": "a calculated one from the Open Quantum Materials Database"}, "values": {"bulk_modulus_GPa": 63.4, "shear_modulus_GPa": 28.7, "young_modulus_GPa": 74.7, "poisson_ratio": 0.3, "elastically_stable": true, "elastic_constants_GPa": {"C11": 106, "C12": 39.7, "C13": 34.8, "C22": 121, "C23": 48.9, "C33": 104, "C44": 30.5, "C55": 24.2, "C66": 23.4, "C15": -6.9, "C25": -2.2, "C35": -4.0, "C46": -5.5}, "density_g_per_cm3": 4.24, "hydrostatic_bulk_modulus_GPa": 62.6, "bulk_modulus_bounds_GPa": [62.6, 64.3], "shear_modulus_bounds_GPa": [27.8, 29.5], "universal_anisotropy_index": 0.33, "bulk_over_shear_modulus": 2.21, "young_moduli_along_x_y_z_GPa": [87.6, 92.7, 80.5], "linear_compressibilities_along_x_y_z_per_TPa": [6.27, 3.91, 5.79], "longitudinal_sound_speed_km_per_s": 4.9, "transverse_sound_speed_km_per_s": 2.6, "mean_sound_speed_km_per_s": 2.91, "debye_temperature_K": 334, "minimum_lattice_thermal_conductivity_W_per_m_K": 0.84}, "ground_state": {"method": "r²SCAN", "program": "dft", "energy_above_hull_meV_per_atom": 0, "magnetic_order": "none"}, "run_times": {"this_property": ["r²SCAN relaxation in a fixed cell for the elastic constants, 9 runs (32 atoms, 32 k-points): from 23 s (3 steps) to 92 s (6 steps) on 16 vCPUs, summing to 6.5 min."]}}